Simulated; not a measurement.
{"material": "ZrO2 with Sc on 12.5% of the cation sites and F on 6.25% of the anion sites, stress-free", "series": ["Fluorite oxides with 4 Sc on cation sites and 4 F on anion sites, in a cell of 32 formula units, stress-free: the host changes", "ZrO2 with 4 X on cation sites and 4 F on anion sites, in a cell of 32 formula units, stress-free: the element X changes", "ZrO2 with n Sc on cation sites and n F on anion sites, in a cell of 32 formula units, stress-free: the number n changes"], "method": "Plane-wave PAW DFT in our DFT code, with static nuclei, in a neutral periodic cell of 32 formula units, Zr28Sc4O60F4. Structures were searched with the learned potential PET-MAD, which also proposed the steps, and relaxed on r²SCAN+rVV10's forces at the k-point (¼, ¼, ¼). Values in r²SCAN, PBEsol and LDA are each relaxed again in that functional, on its own lattice, and HSE06's are single points on the r²SCAN+rVV10 structures. Energies, gaps and charges are taken on four k-points that include Γ, after a search for lower electronic states, which also tries spin in the main method, and in the others if the gap is narrow. A gap is between the last filled and the first empty level there, a defect's included. The smooth cutoff is centred at 570 eV, or 510 eV in HSE06. The cell's edges are free and its angles held, but for the monoclinic phase's own. The polar phase's long axis is a, its polar and spacer layers alternate along b, and its polar axis is c. Space groups are those of the pure oxides. Each phase was tested for a plateau by relaxing its atoms further, towards 0.001 eV/Å, and then its cell if they moved, and any fall of over 0.5 meV per formula unit was kept. The cations are in one fixed quasi-random arrangement. Coordinations are Hoppe's effective ones, with their weighted bond lengths. PET-MAD tried each compensating vacancy or guest anion on each site in turn, separately in each stress-free phase. The search for the tetragonal phase leans against forms in which Hf and Zr lose their eighth bond, and of two searches for a sevenfold phase, one that keeps it whole is preferred to one that half collapses. Two cells' levels are lined up by the mean electrostatic potential at their O atoms. There is no vibrational, surface or interface energy.", "known_errors": ["The checks against measurements give mean differences, for r²SCAN+rVV10 unless another method is named. Our marks were set beforehand. A value's is in brackets, and changes between compositions or stresses have to be within 50% of their size, with 80% going the right way.", "The polar phase's lattice constants, against measured ones of HfO2 with Ce, Y or Zr and of ZrO2: 0.6% off on 16 values (mark 1%). This met our marks.", "The HSE06 gap, against a film of Hf0.5Zr0.5O2: 6% too high on 1 value (mark 10%). This met our marks.", "The tetragonal phase's energy over the monoclinic's at 0 K, against the heats of that change in hot HfO2 and ZrO2: 28% too high on 2 values (mark 30%); the change is 98% off. This missed our marks.", "Whether the dopants with which one lab found a high remanent polarisation (Y, La, Sr, Ba, Nd, Sm and Er) favour polar over monoclinic HfO2, at 6.25%, more than those with a low one (Al, Ga, In, Mg, Co and Ni): 42 of 42 pairs go the right way. This met our marks. The order within either group wasn't tested.", "Which way HfO2's phases move with more Y, Sr, Ba, Mg or Ce, against experiment: 5 of 6 go the right way. This met our marks. The wrong one is Mg's.", "Other dopants weren't checked, nor the effects of vacancies or strain.", "VASP's r²SCAN+rVV10 differs by 6% on 23 energies (of 36 meV per formula unit on average).", "In undoped crystals, on 33 energies (of 47 meV per formula unit on average), the differences from the RPA are 6% for r²SCAN+rVV10, 33% for r²SCAN, 13% for PBEsol, 35% for LDA and 50% for HSE06.", "A doped cell's stress-free phases are searched twice, the second time harder. So a lower form may remain.", "Another quasi-random arrangement of the dopants changed 84 energies between phases by 24% on average, and 28 meV per formula unit at most."], "doubts": ["Some of these results are doubtful; see the notes after them."], "energy_over_the_polar_phase_meV_per_formula_unit": {"monoclinic (P2₁/c)": {"r²SCAN+rVV10": -31.8, "r²SCAN": -47.8, "PBEsol": -49.9, "LDA": -37.5, "HSE06": -62.0, "methods_agree_on_the_sign": "yes"}, "antipolar orthorhombic (Pbca)": {"r²SCAN+rVV10": -11.2, "r²SCAN": -7.6, "PBEsol": -8.7, "LDA": -10.8, "HSE06": -4.8, "methods_agree_on_the_sign": "yes"}, "tetragonal (P4₂/nmc)": {"r²SCAN+rVV10": 34.3, "r²SCAN": 34.5, "PBEsol": 30.8, "LDA": 20.2, "HSE06": 36.9, "methods_agree_on_the_sign": "yes"}, "non-polar orthorhombic (Pbcn)": {"r²SCAN+rVV10": 109.9, "r²SCAN": 73.3, "PBEsol": 105.0, "HSE06": 46.4, "methods_agree_on_the_sign": "yes among these, but there is no value in LDA"}}, "lowest_of_these": {"r²SCAN+rVV10": "monoclinic", "r²SCAN": "monoclinic", "PBEsol": "monoclinic", "LDA": "monoclinic", "HSE06": "monoclinic"}, "r²SCAN+rVV10_over_the_polar_phase_in_two_other_quasi_random_arrangements_searched_once_meV_per_formula_unit": [{"monoclinic": -33.5, "antipolar": -11.3, "tetragonal": 43.1, "Pbcn": 114.9}, {"monoclinic": -34.2, "antipolar": -9.1, "tetragonal": 36.7}], "changes": {"from": "ZrO2, stress-free", "the monoclinic (P2₁/c) phase's energy over the polar phase's, in meV per formula unit": {"r²SCAN+rVV10": 2.4, "r²SCAN": 2.6, "PBEsol": 2.8, "LDA": 2.0, "HSE06": 0.7, "methods_agree_on_the_sign": "too close to tell"}, "the antipolar orthorhombic (Pbca) phase's energy over the polar phase's, in meV per formula unit": {"r²SCAN+rVV10": 2.6, "r²SCAN": 2.4, "PBEsol": 2.5, "LDA": 2.4, "HSE06": 2.6, "methods_agree_on_the_sign": "yes"}, "the tetragonal (P4₂/nmc) phase's energy over the polar phase's, in meV per formula unit": {"r²SCAN+rVV10": 7.5, "r²SCAN": 4.1, "PBEsol": 4.8, "LDA": 10.1, "HSE06": 5.2, "methods_agree_on_the_sign": "yes"}, "the polar phase's gap, in eV": {"r²SCAN+rVV10": 0.05, "r²SCAN": 0.04, "PBEsol": 0.04, "LDA": 0.04, "HSE06": 0.05, "methods_agree_on_the_sign": "yes"}, "the polar phase's last filled and first empty levels, in eV": {"HSE06": [-0.05, 0.0]}}, "phases": {"polar orthorhombic (Pca2₁)": {"search": "PET-MAD relaxed 251 starts, of which 251 kept this phase, and r²SCAN+rVV10 refined 16.", "r²SCAN+rVV10": {"a_b_c_A": [5.262, 5.055, 5.091], "volume_per_cation_site_A3": 33.85, "by_element": {"Sc": {"coordination": 6.9, "bond_A": 2.15, "bader_charge_e": 2.14}, "Zr": {"coordination": 6.7, "bond_A": 2.142, "bader_charge_e": 2.69}, "O": {"coordination": 3.4, "bond_A": 2.139, "bader_charge_e": -1.34}, "F": {"coordination": 2.9, "bond_A": 2.225, "bader_charge_e": -0.82}}, "mean_anion_shifts_from_fluorite_A": {"tetragonal_along_a": 0.354, "polar_along_c": 0.286, "antipolar_along_c": 0.287}, "rms_shift_from_the_pure_phase_A": 0.07}, "r²SCAN": {"a_b_c_A": [5.277, 5.066, 5.105]}, "PBEsol": {"a_b_c_A": [5.249, 5.046, 5.079]}, "LDA": {"a_b_c_A": [5.202, 5.01, 5.038]}, "gap_eV": {"r²SCAN+rVV10": 4.45, "r²SCAN": 4.44, "PBEsol": 3.91, "LDA": 3.94, "HSE06": 5.57}, "lowest_sites_found": [{"what": "F", "bonded_sites": ["Sc", "Zr", "Zr"], "nearest_dopant_A": 2.0}, {"what": "F", "bonded_sites": ["Sc", "Zr", "Zr"], "nearest_dopant_A": 2.0}, {"what": "F", "bonded_sites": ["Sc", "Zr", "Zr"], "nearest_dopant_A": 2.0}, {"what": "F", "bonded_sites": ["Sc", "Zr", "Zr"], "nearest_dopant_A": 2.0}]}, "monoclinic (P2₁/c)": {"search": "PET-MAD relaxed 251 starts, of which 251 kept this phase, and r²SCAN+rVV10 refined 16.", "r²SCAN+rVV10": {"a_b_c_A": [5.313, 5.143, 5.201], "angles_deg": [90.0, 90.0, 99.3], "volume_per_cation_site_A3": 35.06, "by_element": {"Sc": {"coordination": 6.7, "bond_A": 2.146, "bader_charge_e": 2.14}, "Zr": {"coordination": 6.7, "bond_A": 2.138, "bader_charge_e": 2.68}, "O": {"coordination": 3.5, "bond_A": 2.137, "bader_charge_e": -1.34}, "F": {"coordination": 2.9, "bond_A": 2.196, "bader_charge_e": -0.81}}}, "r²SCAN": {"a_b_c_A": [5.337, 5.162, 5.202], "angles_deg": [90.0, 90.0, 99.4]}, "PBEsol": {"a_b_c_A": [5.306, 5.138, 5.187], "angles_deg": [90.0, 90.0, 99.6]}, "LDA": {"a_b_c_A": [5.253, 5.094, 5.156], "angles_deg": [90.0, 90.0, 99.6]}, "gap_eV": {"r²SCAN+rVV10": 4.28, "r²SCAN": 4.31, "PBEsol": 3.75, "LDA": 3.74, "HSE06": 5.37}, "last_filled_and_first_empty_levels'_shifts_from_the_polar_phase_eV": {"HSE06": [-0.01, -0.22]}, "lowest_sites_found": [{"what": "F", "bonded_sites": ["Sc", "Zr", "Zr"], "nearest_dopant_A": 2.0}, {"what": "F", "bonded_sites": ["Sc", "Zr", "Zr"], "nearest_dopant_A": 2.0}, {"what": "F", "bonded_sites": ["Sc", "Zr", "Zr"], "nearest_dopant_A": 2.0}, {"what": "F", "bonded_sites": ["Sc", "Zr", "Zr"], "nearest_dopant_A": 2.0}]}, "antipolar orthorhombic (Pbca)": {"search": "PET-MAD relaxed 251 starts, of which 251 kept this phase, and r²SCAN+rVV10 refined 18.", "r²SCAN+rVV10": {"a_b_c_A": [5.25, 5.028, 5.092], "volume_per_cation_site_A3": 33.61, "by_element": {"Sc": {"coordination": 6.9, "bond_A": 2.151, "bader_charge_e": 2.14}, "Zr": {"coordination": 6.8, "bond_A": 2.145, "bader_charge_e": 2.69}, "O": {"coordination": 3.5, "bond_A": 2.141, "bader_charge_e": -1.34}, "F": {"coordination": 2.9, "bond_A": 2.22, "bader_charge_e": -0.82}}}, "r²SCAN": {"a_b_c_A": [5.261, 5.042, 5.107]}, "PBEsol": {"a_b_c_A": [5.239, 5.019, 5.081]}, "LDA": {"a_b_c_A": [5.199, 4.982, 5.038]}, "gap_eV": {"r²SCAN+rVV10": 4.42, "r²SCAN": 4.4, "PBEsol": 3.88, "LDA": 3.9, "HSE06": 5.54}, "last_filled_and_first_empty_levels'_shifts_from_the_polar_phase_eV": {"HSE06": [-0.1, -0.13]}, "lowest_sites_found": [{"what": "F", "bonded_sites": ["Sc", "Zr", "Zr"], "nearest_dopant_A": 2.0}, {"what": "F", "bonded_sites": ["Sc", "Zr", "Zr"], "nearest_dopant_A": 2.0}, {"what": "F", "bonded_sites": ["Sc", "Zr", "Zr"], "nearest_dopant_A": 2.0}, {"what": "F", "bonded_sites": ["Sc", "Zr", "Zr"], "nearest_dopant_A": 2.0}]}, "tetragonal (P4₂/nmc)": {"search": "PET-MAD relaxed 251 starts, of which 240 kept this phase, and r²SCAN+rVV10 refined 18.", "r²SCAN+rVV10": {"a_b_c_A": [5.204, 5.086, 5.085], "volume_per_cation_site_A3": 33.65, "by_element": {"Sc": {"coordination": 6.4, "bond_A": 2.133, "bader_charge_e": 2.14}, "Zr": {"coordination": 6.6, "bond_A": 2.148, "bader_charge_e": 2.7}, "O": {"coordination": 3.3, "bond_A": 2.144, "bader_charge_e": -1.35}, "F": {"coordination": 2.8, "bond_A": 2.203, "bader_charge_e": -0.82}}, "rms_shift_from_the_pure_phase_A": 0.15, "share_of_Hf_and_Zr_with_eight_bonds_of_those_that_vacancies_allow": 0.89}, "r²SCAN": {"a_b_c_A": [5.239, 5.099, 5.104]}, "PBEsol": {"a_b_c_A": [5.198, 5.076, 5.083]}, "LDA": {"a_b_c_A": [5.116, 5.034, 5.034]}, "gap_eV": {"r²SCAN+rVV10": 4.68, "r²SCAN": 4.68, "PBEsol": 4.12, "LDA": 4.06, "HSE06": 5.81}, "last_filled_and_first_empty_levels'_shifts_from_the_polar_phase_eV": {"HSE06": [-0.15, 0.08]}, "lowest_sites_found": [{"what": "F", "bonded_sites": ["Sc", "Zr", "Zr", "Zr"], "nearest_dopant_A": 2.1}, {"what": "F", "bonded_sites": ["Sc", "Zr", "Zr", "Zr"], "nearest_dopant_A": 2.1}, {"what": "F", "bonded_sites": ["Sc", "Sc", "Zr", "Zr"], "nearest_dopant_A": 2.1}, {"what": "F", "bonded_sites": ["Sc", "Zr", "Zr", "Zr"], "nearest_dopant_A": 2.1}]}, "non-polar orthorhombic (Pbcn)": {"search": "PET-MAD relaxed 251 starts, of which 251 kept this phase, and r²SCAN+rVV10 refined 18.", "r²SCAN+rVV10": {"a_b_c_A": [5.632, 5.009, 5.197], "volume_per_cation_site_A3": 36.65, "by_element": {"Sc": {"coordination": 5.9, "bond_A": 2.093, "bader_charge_e": 2.15}, "Zr": {"coordination": 5.7, "bond_A": 2.092, "bader_charge_e": 2.7}, "O": {"coordination": 2.9, "bond_A": 2.088, "bader_charge_e": -1.35}, "F": {"coordination": 2.8, "bond_A": 2.212, "bader_charge_e": -0.82}}}, "r²SCAN": {"a_b_c_A": [5.721, 4.98, 5.238]}, "PBEsol": {"a_b_c_A": [5.68, 4.972, 5.208]}, "gap_eV": {"r²SCAN+rVV10": 4.98, "r²SCAN": 4.92, "PBEsol": 4.4, "HSE06": 6.13}, "last_filled_and_first_empty_levels'_shifts_from_the_polar_phase_eV": {"HSE06": [-0.28, 0.28]}, "lowest_sites_found": [{"what": "F", "bonded_sites": ["Sc", "Zr", "Zr"], "nearest_dopant_A": 2.0}, {"what": "F", "bonded_sites": ["Sc", "Zr", "Zr"], "nearest_dopant_A": 2.0}, {"what": "F", "bonded_sites": ["Sc", "Sc", "Zr"], "nearest_dopant_A": 2.0}, {"what": "F", "bonded_sites": ["Sc", "Zr", "Zr"], "nearest_dopant_A": 2.0}]}}, "r²SCAN+rVV10_structure_of_the_polar_phase": {"cell_A": [[10.524, 0.0, 0.0], [0.0, 10.11, 0.0], [0.0, 0.0, 10.182]], "fractional_positions": {"Sc": "0.0233 0.0186 0.0082; 0.2297 0.5221 0.2549; 0.5203 0.5219 0.5058; 0.4764 0.7295 0.7539", "Zr": "0.0143 0.0073 0.4988; 0.9850 0.2445 0.2491; 0.9860 0.2424 0.7512; 0.0180 0.5093 0.0032; 0.0178 0.5085 0.4960; 0.9849 0.7422 0.2482; 0.9858 0.7352 0.7424; 0.2329 0.0076 0.2516; 0.2338 0.0012 0.7515; 0.2623 0.2365 0.9904; 0.2577 0.2403 0.5054; 0.2355 0.5087 0.7469; 0.2650 0.7420 0.9993; 0.2697 0.7398 0.5002; 0.5156 0.0035 0.9998; 0.5124 0.0138 0.4931; 0.4938 0.2354 0.2428; 0.4868 0.2410 0.7507; 0.5118 0.5088 0.9985; 0.4820 0.7384 0.2499; 0.7392 0.0070 0.2498; 0.7434 0.0127 0.7533; 0.7682 0.2423 0.9998; 0.7652 0.2455 0.5020; 0.7326 0.5082 0.2536; 0.7308 0.5098 0.7497; 0.7566 0.7351 0.0013; 0.7631 0.7408 0.4988", "O": "0.1378 0.1480 0.1267; 0.1141 0.1455 0.3768; 0.1342 0.1404 0.6262; 0.1197 0.1478 0.8747; 0.0690 0.4116 0.1806; 0.1874 0.4094 0.4328; 0.0676 0.4088 0.6776; 0.1854 0.4103 0.9315; 0.1295 0.6512 0.1237; 0.1170 0.6466 0.3752; 0.1312 0.6451 0.6237; 0.1142 0.6438 0.8730; 0.0661 0.9138 0.1859; 0.1852 0.9128 0.4328; 0.0638 0.9074 0.6806; 0.1798 0.9085 0.9293; 0.3852 0.1122 0.1228; 0.3667 0.1174 0.3734; 0.3872 0.1060 0.6233; 0.3671 0.1019 0.8731; 0.3158 0.3358 0.6831; 0.4330 0.3361 0.9346; 0.3818 0.6059 0.1239; 0.3683 0.6107 0.3743; 0.3781 0.6013 0.6248; 0.3645 0.6034 0.8753; 0.3173 0.8436 0.1786; 0.4331 0.8462 0.4278; 0.3201 0.8404 0.6785; 0.4335 0.8394 0.9314; 0.6362 0.1436 0.1256; 0.6146 0.1473 0.3741; 0.6352 0.1369 0.6252; 0.6175 0.1409 0.8755; 0.5607 0.4089 0.1814; 0.6800 0.4091 0.4289; 0.5670 0.4072 0.6810; 0.6829 0.4094 0.9314; 0.6308 0.6414 0.1255; 0.6200 0.6507 0.3742; 0.6328 0.6461 0.6259; 0.6140 0.6417 0.8766; 0.5675 0.9110 0.1821; 0.6834 0.9141 0.4359; 0.6875 0.9082 0.9293; 0.8851 0.1087 0.1267; 0.8642 0.1078 0.3773; 0.8865 0.1072 0.6266; 0.8687 0.1066 0.8757; 0.8154 0.3420 0.1804; 0.9328 0.3411 0.4303; 0.8161 0.3399 0.6820; 0.9340 0.3425 0.9301; 0.8812 0.6067 0.1236; 0.8674 0.6054 0.3740; 0.8830 0.6043 0.6227; 0.8650 0.6138 0.8741; 0.8162 0.8399 0.1770; 0.9318 0.8402 0.4302; 0.8148 0.8403 0.6844", "F": "0.3161 0.3427 0.1862; 0.4349 0.3451 0.4299; 0.5646 0.9072 0.6825; 0.9350 0.8436 0.9327"}}, "notes_on_the_results": {"doubts": ["Of the Hf and Zr that could have eight bonds in the tetragonal cell, fewer keep them in r²SCAN (57%) and PBEsol (57%) than in r²SCAN+rVV10 (89%). So that cell has distorted there, and part of the difference between the functionals is one of structure.", "In LDA, the Pbcn phase relaxed to a structure nearer to the tetragonal phase. It ended 0.09 Å rms from the pure tetragonal phase, with 0 atoms over 0.7 Å from its sites, and 5% of the way to the antipolar phase."]}, "run_times": ["one phase's search with PET-MAD, and its r²SCAN+rVV10 relaxations in our DFT code, 20 runs (96 atoms): 632 to 6,937 s each on 8 vCPUs (AMD EPYC, Intel Xeon).", "tighter r²SCAN+rVV10 relaxations of the phases in our DFT code, 14 runs (96 atoms): 52 to 156 s each on 8 vCPUs (AMD EPYC, Intel Xeon).", "r²SCAN+rVV10 single points in our DFT code, with a search for lower electronic states and Bader charges (96 atoms): 1,773 s on 8 vCPUs (Intel Xeon).", "the phases, bands and saddle relaxed again in r²SCAN, in our DFT code, with steps from PET-MAD (96 atoms): 2,151 s on 8 vCPUs (Intel Xeon).", "tighter r²SCAN relaxations of the phases in our DFT code (96 atoms): 315 s on 8 vCPUs (Intel Xeon).", "r²SCAN single points in our DFT code, with a search for lower electronic states (96 atoms): 1,644 s on 8 vCPUs (Intel Xeon).", "the phases, bands and saddle relaxed again in PBEsol, in our DFT code, with steps from PET-MAD (96 atoms): 2,421 s on 8 vCPUs (Intel Xeon).", "tighter PBEsol relaxations of the phases in our DFT code (96 atoms): 414 s on 8 vCPUs (Intel Xeon).", "PBEsol single points in our DFT code, with a search for lower electronic states (96 atoms): 233 s on 8 vCPUs (Intel Xeon).", "the phases, bands and saddle relaxed again in LDA, in our DFT code, with steps from PET-MAD (96 atoms): 1,940 s on 8 vCPUs (Intel Xeon).", "tighter LDA relaxations of the phases in our DFT code (96 atoms): 328 s on 8 vCPUs (Intel Xeon).", "LDA single points in our DFT code, with a search for lower electronic states (96 atoms): 244 s on 8 vCPUs (Intel Xeon).", "HSE06 single points in our DFT code, with a search for lower electronic states (96 atoms): 3,567 s on 16 vCPUs (AMD EPYC 9755).", "r²SCAN+rVV10 single points in our DFT code, with a search for lower electronic states, 2 runs (96 atoms): 404 to 458 s each on 8 vCPUs (Intel Xeon)."]}